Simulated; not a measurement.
{"formula": "Cu2HfTeSeS", "space_group": "C2/m", "property": "electric field gradients and quadrupole couplings", "method": {"name": "r²SCAN", "program": "dft", "known_error": "In our tests on 74 crystals, 83 quadrupole couplings of various elements lay typically 10% from the measured ones, and within 25% four times in five, though small ones can be far off."}, "notes": ["The gradients are for atoms at rest. Vzz is the tensor's principal value of largest size. A coupling is the size of eQVzz/h, for the isotope's tabulated quadrupole moment Q (Stone, IAEA, INDC(NDS)-0833, 2021). A site's number counts its element's sites in the structure's order.", "Spin–orbit coupling is left out, which can move the gradients at and beside Hf and Te. In our tests it moved some heavy elements' by next to nothing, and Bi's in Bi₂Se₃ by over half.", "The remaining notes are on the crystal's structure and ground state.", "r²SCAN puts Cu's and Ag's filled d levels too high, so such a compound's gap is typically 0.6 to 1.1 eV too narrow, and can close."], "caution": "Some of these results are doubtful; see the notes after them.", "values": {"sites": {"Cu1": {"Vzz_1e21_V_per_m2": 2.72, "asymmetry": 0.15, "Vzz_axis": "at 15° to its shortest bond (to S)", "isotope": "63Cu", "quadrupole_coupling_size_MHz": 14.5, "highest_NQR_line_MHz": 7.26}, "Cu2": {"Vzz_1e21_V_per_m2": -2.62, "asymmetry": 0.87, "Vzz_axis": "towards a neighbouring Se", "isotope": "63Cu", "quadrupole_coupling_size_MHz": 13.9, "highest_NQR_line_MHz": 7.79}, "Hf": {"Vzz_1e21_V_per_m2": 11.6, "asymmetry": 0.44, "isotope": "177Hf", "quadrupole_coupling_size_MHz": 948, "highest_NQR_line_MHz": 199}, "Te": {"Vzz_1e21_V_per_m2": -10.9, "asymmetry": 0.48}, "Se": {"Vzz_1e21_V_per_m2": -12.7, "asymmetry": 0.39}, "S": {"Vzz_1e21_V_per_m2": 4.19, "asymmetry": 0.41, "isotope": "33S", "quadrupole_coupling_size_MHz": 7.02, "highest_NQR_line_MHz": 3.61}}}, "structure": {"cell": {"a": 19.319, "b": 3.925, "c": 7.222, "beta": 99.31}, "sites": [["Cu", "4i", 0.0424, 0, 0.163], ["Cu", "4i", 0.2896, 0, 0.5751], ["Hf", "4i", 0.3616, 0, 0.9511], ["Te", "4i", 0.2512, 0, 0.2176], ["Se", "4i", 0.4174, 0, 0.6542], ["S", "4i", 0.0811, 0, 0.8711]], "relaxed_in": "r²SCAN", "starting_structure": "a calculated one from the Open Quantum Materials Database"}, "ground_state": {"method": "r²SCAN", "program": "dft", "energy_above_hull_meV_per_atom": 60, "magnetic_order": "none"}, "notes_on_the_results": {"notes": ["By Löwdin's projections, Cu1's d orbitals hold 9.74 electrons, and dxy + dx²−y² − (dxz + dyz)/2 − dz² is +0.05, with z along the axis of Vzz; Cu2's d orbitals hold 9.81 electrons, and dxy + dx²−y² − (dxz + dyz)/2 − dz² is −0.01, with z along the axis of Vzz. These counts move charge from anions to cations, so they compare only between sites with like neighbours, and to about 0.03 electron. A positive imbalance makes Vzz more positive, but uneven p orbitals, which aren't counted, often outweigh it.", "Where the asymmetry is near 1, Vzz's sign and axis say little."]}, "run_times": {"this_property": ["r²SCAN single point with electric field gradients (12 atoms, 150 k-points): 45 s on 4 vCPUs (AMD EPYC).", "r²SCAN single point (12 atoms, 150 k-points): 58 s on 4 vCPUs (AMD EPYC).", "Together these used 6.9 vCPU-minutes."]}}